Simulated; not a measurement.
{"material": "amorphous In₈₅Zn₁₅ oxide", "nominal_atomic_percent": {"In": 35.05, "O": 58.76, "Zn": 6.19}, "how_its_cells_were_made": "The learned potential PET-MAD-S 1.6 cooled 6 melts of about 97 atoms (starting temperature 3100 to 3600 K) at 68 to 220 K/ps, with its pressure corrected to DFT's, to 45% of their starting temperature, and then to 300 K in a few ps. VASP, in r²SCAN+rVV10 without spin, then relaxed each glass's atoms and volume at 0 K. Springs kept the hot anions from pairing. So fast a quench leaves more disorder than a real glass has, and the composition may really crystallise or unmix.", "cells": 6, "density": {"method": "The volume that VASP's r²SCAN+rVV10 gave after the learned potential's quench.", "known_error": "It was 4% from the measured density (root mean square) in 45 oxide glasses and dense films.", "g_per_cm3": 6.68}, "thermal_conductivity": {"method": "Calculated by the harmonic theory of Allen and Feldman, in r²SCAN+rVV10 without spin, by our plane-wave PAW DFT code. That relaxed each cell's atoms again at its volume, to 0.003 eV/Å, and found its force constants by perturbation theory, at 500 eV and Γ. They were interpolated to 4×4×4 wavevectors, with the long-ranged forces of the Born charges. A mode's diffusivity sums its couplings to the others by the heat flux, and we gave that sum's delta function a Gaussian's standard deviation of 0.98 to 1 meV, which is four spacings of the lower half of the modes. The modes have Bose–Einstein statistics, and the structure is frozen at every temperature. Anharmonicity, the long free paths of sound waves, any electrons' heat and a film's interfaces are left out.", "known_error": "It usually reads low, and it failed its check on films. For about 55 bulk oxide glasses at room temperature, it gave a median 0.8 of the measured value, and 0.65 to 1.1 for eight in ten. About a quarter of those were measured as diffusivities, which we multiplied by our own heat capacities. For 19 oxide and nitride films the median was 0.8 too, but that range was 0.5 to 1.6, and it predicted the changes between one laboratory's films no better than assuming none. In–Zn and In–Ga–Zn oxides read 0.45 to 0.75, and no oxide of Hf or Zr could be checked. Other temperatures are nearly unchecked, and the cold values can be much lower still, as Si₃N₄'s was at 100 K.", "numerical_tests": "In tests on three to fourteen oxide cells each, other k-points, a higher cutoff or HSE06 moved the value at 300 K by under 2%. Twice the atoms moved Al₂O₃'s by 2%, and SiO₂'s by −1 ± 8%. VASP's force constants, with our own sum, agreed within 3% in two cells.", "cautions": ["Some of these results are doubtful; see the notes after them."], "at_300_k_w_per_m_k": 0.78, "its_standard_error_over_the_cells": 0.006, "by_cell_at_300_k_w_per_m_k": {"1": 0.794, "2": 0.782, "3": 0.762, "4": 0.792, "5": 0.788, "6": 0.764}, "thermal_diffusivity_at_300_k_mm2_per_s": 0.314, "by_temperature_w_per_m_k": {"100 K": 0.449, "150 K": 0.583, "200 K": 0.675, "250 K": 0.738, "300 K": 0.78, "400 K": 0.831, "500 K": 0.858, "600 K": 0.874}, "notes_on_the_results": {"cautions": ["In cell 4, some interpolated modes away from Γ are imaginary, and are left out."]}}, "minimum_thermal_conductivity": {"method": "Cahill and Pohl's formula, for comparison, with the speeds of sound from Voigt's averages of VASP's r²SCAN+rVV10 elastic constants. For those a learned potential proposed how the ions follow a strain.", "known_error": "For about 75 oxides and nitrides, the value at 300 K was a median 1.0 times the measured one, and 0.7 to 1.6 for eight in ten. Such cells' Young's moduli average about a fifth under the measured ones, so the speeds are probably a tenth low.", "longitudinal_and_transverse_speeds_km_per_s": [4.82, 2.36], "at_300_k_w_per_m_k": 0.85, "at_high_temperature_w_per_m_k": 0.94}, "thermodynamics": {"method": "Our harmonic sums over the same r²SCAN+rVV10 modes of our DFT code, at constant volume.", "known_error": "They weren't checked against measurements. They leave out anharmonicity, expansion, the glass transition and the configurational entropy.", "heat_capacity_j_per_g_k": {"100 K": 0.173, "150 K": 0.247, "200 K": 0.304, "250 K": 0.344, "300 K": 0.372, "400 K": 0.406, "500 K": 0.425, "600 K": 0.436}, "vibrational_entropy_at_300_k_j_per_k_and_mole_of_atoms": 22.9, "zero_point_energy_mev_per_atom": 59.1}, "vibrations": {"method": "Our sums over the same harmonic r²SCAN+rVV10 modes and Allen–Feldman diffusivities of our DFT code, with the cells pooled. A participation ratio is 1 where all atoms share a mode's energy equally.", "known_error": "They weren't checked against measurements. In four cells of various glasses, VASP's wavenumbers agreed within about 5 cm⁻¹ (root mean square). So small a cell describes the lowest band poorly, and overstates a localised mode's participation ratio.", "columns": ["per cent of the modes", "their mean diffusivity in mm²/s", "per cent of the conductivity at 300 K", "their mean participation ratio at Γ", "per cent of the infrared intensity at Γ, by the Born charges of every cell"], "by_wavenumber_per_cm": {"0 to 50": [2.3, 0.787, 7.0, 0.21, 0.3], "50 to 100": [10.4, 0.452, 18.6, 0.29, 1.3], "100 to 150": [13.0, 0.403, 20.2, 0.32, 2.2], "150 to 200": [10.1, 0.369, 14.0, 0.35, 4.1], "200 to 250": [8.4, 0.248, 7.5, 0.36, 5.8], "250 to 300": [6.4, 0.172, 3.8, 0.3, 9.2], "300 to 350": [6.8, 0.207, 4.6, 0.25, 14.0], "350 to 400": [6.9, 0.26, 5.5, 0.27, 17.6], "400 to 450": [7.1, 0.279, 5.6, 0.28, 16.6], "450 to 500": [7.0, 0.264, 4.9, 0.27, 12.1], "500 to 550": [7.0, 0.23, 3.9, 0.27, 6.7], "550 to 600": [6.1, 0.204, 2.7, 0.22, 4.5], "600 to 650": [5.3, 0.139, 1.5, 0.16, 3.5], "650 to 700": [2.7, 0.065, 0.3, 0.07, 1.6], "700 to 750": [0.6, 0.02, 0.0, 0.02, 0.3], "750 to 800": [0.1, 0.005, 0.0, 0.02, 0.1]}}, "dielectric_response": {"method": "Perturbation theory in r²SCAN+rVV10 by our DFT code, on a shifted 2×2×2 mesh, with the ions' part from the harmonic modes at Γ. One soft mode can dominate that part in a cell, so these are medians over every cell.", "known_error": "These weren't themselves checked against measurements. In 356 oxide cells both constants were a median 2% above those of a method in VASP, whose static constant erred by about 25% against measured oxides. That one was 1.6 to 1.8 times too high for five of nine films with much La or Zr, and only 0.4 to 0.6 of the four highest measured constants, those of Nb₂O₅, SrTa₂O₆, LaLuO₃ and a bismuth borate.", "electronic_dielectric_constant": 4.53, "static_dielectric_constant": 15.2, "mean_born_charges_e": {"In": 3.23, "O": -2.15, "Zn": 2.13}}, "notes_on_the_results": {"remarks": ["2 of the 6 melts showed Bragg peaks at first, and ended amorphous only when cooled again, faster."]}, "run_times": ["r²SCAN+rVV10 relaxation, perturbation theory with a field and Allen–Feldman sums in our DFT code, 6 runs (97 atoms): 500 to 692 s each on 16 vCPUs (AMD EPYC)."]}